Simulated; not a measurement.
{"formula": "C16H16NOP", "space_group": "P2_1", "property": "band gap", "method": {"name": "HSE06, without phonons or spin–orbit coupling, but for the values that name the coupling", "program": "dft", "known_error": ""}, "notes": ["Coordinates of k are in the reciprocal axes of the conventional cell."], "structure": {"cell": {"a": 7.668, "b": 7.955, "c": 11.017, "beta": 94.4}, "sites": [["C", "2a", -0.0092, 0, 0.2286], ["C", "2a", 0.044, 0.8271, 0.0145], ["C", "2a", 0.1123, 0.3115, 0.9305], ["C", "2a", 0.141, 0.395, 0.8228], ["C", "2a", 0.1473, 0.0179, 0.1748], ["C", "2a", 0.1663, 0.1417, 0.6314], ["C", "2a", 0.1749, 0.9302, 0.0683], ["C", "2a", 0.2449, 0.5268, 0.2697], ["C", "2a", 0.273, 0.3868, 0.3462], ["C", "2a", 0.3113, 0.3652, 0.7661], ["C", "2a", 0.368, 0.5058, 0.6846], ["C", "2a", 0.3721, 0.8479, 0.9231], ["C", "2a", 0.3791, 0.638, 0.2517], ["C", "2a", 0.4239, 0.9649, 0.6139], ["C", "2a", 0.4559, 0.1067, 0.6899], ["C", "2a", 0.4366, 0.3553, 0.4033], ["H", "2a", 0.0272, 0.5679, 0.688], ["H", "2a", 0.0451, 0.2114, 0.6312], ["H", "2a", 0.0614, 0.7583, 0.9316], ["H", "2a", 0.1165, 0.5492, 0.2242], ["H", "2a", 0.2141, 0.2308, 0.9722], ["H", "2a", 0.1648, 0.304, 0.3621], ["H", "2a", 0.2502, 0.0984, 0.215], ["H", "2a", 0.2762, 0.5226, 0.6047], ["H", "2a", 0.283, 0.8759, 0.8432], ["H", "2a", 0.3777, 0.624, 0.7347], ["H", "2a", 0.3623, 0.7145, 0.9464], ["H", "2a", 0.3555, 0.7468, 0.1943], ["H", "2a", 0.4117, 0.3487, 0.8409], ["H", "2a", 0.4958, 0.4774, 0.6524], ["H", "2a", 0.4569, 0.2467, 0.4623], ["H", "2a", 0.5053, 0.8781, 0.9031], ["P", "2a", 0.2011, 0.9576, 0.5539], ["O", "2a", 0.3349, 0.9507, 0.0241], ["N", "2a", 0.3076, 0.2033, 0.6985]], "relaxed_in": "r²SCAN+rVV10", "starting_structure": "a measured one from the Crystallography Open Database"}, "values": {"band_gap_eV": 3.96, "gap_type": "direct", "valence_top_at": "Γ", "conduction_bottom_at": "Γ", "least_direct_gap_eV": 3.96, "band_gap_with_spin_orbit_eV": 3.96}, "ground_state": {"method": "r²SCAN+rVV10", "program": "dft", "energy_above_hull_meV_per_atom": 208, "band_gap_eV": 3.3, "magnetic_order": "none"}, "notes_on_the_results": {"notes": ["The valence bands are as high at the zone-boundary point k = (0.5, 0, −0.5), to within 0.01 eV.", "Spin–orbit coupling doesn't change the gap in r²SCAN on this structure, and so is taken not to change HSE06's."]}, "run_times": {"this_property": ["HSE06 single point with band energies (70 atoms, 8 k-points, bands at 4 k-points): 33 s on 16 vCPUs (AMD EPYC).", "r²SCAN single point, 2 runs (70 atoms): 11 s (18 k-points) and 20 s (60 k-points) on 16 vCPUs (AMD EPYC).", "r²SCAN single point with band energies, 2 runs (70 atoms, 18 k-points): 24 s (bands at 23 k-points) and 46 s (bands at 69 k-points) on 16 vCPUs.", "r²SCAN+SOC single point with band energies (70 atoms, 18 k-points, with a search for the band edges over many further k-points): 2.5 min on 16 vCPUs (AMD EPYC).", "Together these used 76 vCPU-minutes.", "Of these, the runs added for a study of the band edges with spin–orbit coupling (methods run: r²SCAN, r²SCAN+SOC) used 67 vCPU-minutes.", "A calculation may also rest on runs that weren't added for it."]}}